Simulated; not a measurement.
{"step": "Ir(EtCp)(cod)* + O* → Ir(EtCp)* + cyclo[CH(O)CH2CH2CHCHCH2CH2CH]*", "covered_by": "O*, 8 in the cell, or 5.0 a nm²", "abbreviations": {"EtCp": "ethylcyclopentadienyl, C7H9", "cod": "1,5-cyclooctadiene, C8H12"}, "face": "Ir(111)", "about": "Part of a network of reactions for the thermal atomic layer deposition of Ir on itself. The slab was cut from the crystal at rev-vdW-DF2's lattice (a = 3.859 Å), and is 11.1 Å thick, with its lowest 67% of atoms held. In rev-vdW-DF2's tests of this slab with Cl, CO and an adatom, a finer k-mesh than the energies' moved an energy of adsorption by up to 0.02 eV (1.0%), a wider cell (where the site was the same) by 0.05 eV (2.3%), and more held layers by 0.06 eV (2.9%), where the percentages are of those energies' mean size.", "method": "Plane-wave PAW DFT in our DFT code. rev-vdW-DF2 made the structures and vibrations, from starts that learned potentials proposed, and r²SCAN+rVV10, optB88-vdW and RPBE are single points on those structures. optB88-vdW is close kin to rev-vdW-DF2, so their agreement shows little. RPBE has no dispersion, so it binds large fragments too weakly, to the slab and to each other. A star marks what is adsorbed. Energies are electronic, with no zero-point energy unless they say so. PET-MAD ran with D3 dispersion. The slab is Ir150, with its lowest 100 atoms held, in a cell of 1.61 nm² by 32.5 Å, with a dipole correction. Its k-mesh is 2×2 shifted for structures and 3×3 shifted for energies, which are extrapolated from a Gaussian smearing of 0.2 eV. Each energy had a search for lower electronic states. rev-vdW-DF2's also tested for a magnet, and the other methods have spin only where it found one. In a bond or a structure the slab's atoms are marked (s) and the layer's (l), and z is from the slab's highest atom under the layer alone. Atoms count as bonded within 1.22 times the sum of their covalent radii plus 0.1 Å, and hollows of different stacking aren't told apart. Wavenumbers are with the slab held still, so by the reduced mass the stretch of a bond to one of its atoms is too low, by up to about half where that atom is much the lighter. The layer is held still too, so the stretch of a heavy atom's bond to one of its light atoms can be several times too low. The layer's copies are spectators, and whatever the equation names is added to them. Every structure has that same count, which stay whole on the slab but are arranged anew, and its energy is taken against the layer alone, as its own search arranged it, which needn't be the lowest way. What is added can squeeze the spectators into the rest of a small cell, which can cost more than on a wide face at this coverage. Only a metal atom that is added, bare or in a complex, may bond to spectators, and not if one of its ligands is their like. Any other bond to one counts as another species, and so as another step. Whether such a layer would form, or last at a process's temperature, isn't tested here. Each reactant and product is at its lowest found, in a cell of its own with the whole layer. But Ir(EtCp)(cod)* was sought by landing the free molecule, so a lower form may lie behind a barrier. A path may pass through such a form, and the values still count from the given one.", "the_layer_alone_in_rev-vdW-DF2": {"copies_by_their_bonds": {"O to 3 Ir": 8}}, "search": "The learned potential PET-MAD began 64 scans, tried tops in 80 further arrangements of the spectators, and refined the lowest. DFT tried 1 of its lowest paths, and a lower one may exist. Moves between sites, of the spectators too, are taken to be faster than the step.", "known_errors": ["Against 15 barriers of small molecules on Ru, Rh, Ir and NiAl, derived from measurements (three are those of functionals that match molecular beams, one of them RPBE), the mean absolute error was 0.41 eV (46% of the mean size) in rev-vdW-DF2, 0.50 (55%) in r²SCAN+rVV10, 0.35 (39%) in optB88-vdW and 0.16 (18%) in RPBE. On average rev-vdW-DF2 put the 7 from the gas 0.56 eV (77%) too low, the 5 splittings on the surface 0.29 eV (31%) too low and the 3 recombinations 0.28 eV (22%) too high. In rev-vdW-DF2, 29 differences between them of over 0.2 eV (0.87 on average) were 58% off, and 86% had the right sign. So rev-vdW-DF2 missed our pass mark (0.2 eV and 25%, with differences under 50% off and 85% right in sign). RPBE met it. Trends between faces are barely tested. No measured case had a halogen, a precursor or a large ligand, or was on Mo or a silicide.", "In all 26 whole reactions that were checked against tabulated enthalpies (of metal halides, carbonyls and RuO₄), all four methods put the way from the gaseous precursor to the film too far uphill, by a mean 1.6 to 1.9 eV a molecule (47% to 57% of the mean size). Their spread doesn't show this error, and how it's shared among the steps is unknown.", "That check is of clean faces. Among spectators only two values were checked, water's binding among O on Ru and CO's barrier to burning among O on Rh (with 0.44 of a layer, against the measured 0.5), and the mean absolute error was 0.18 eV (20% of the mean size) in rev-vdW-DF2, 0.33 (37%) in r²SCAN+rVV10, 0.18 (21%) in optB88-vdW and 0.27 (30%) in RPBE. These are too few for a pass.", "A lower arrangement may exist. A fragment that is no step's reactant has seldom had such a start.", "Of 161 random states and tops on covered faces, a search twice as long from another seed found one lower by over 0.1 eV for 29 (18%), by 1.12 eV at most, and only a higher one for 25. It found one for 1 of the 2 that had none.", "In 14 random cases with no spin in the narrower cells, VASP's r²SCAN+rVV10 gave the saddles' heights over their two ends within 0.008 eV of this program's on average (1.0% of their mean size), and 0.04 eV at worst."], "outcome": "The top is a saddle that was converged on DFT's forces, with a negative curvature along its mode. DFT relaxations from its two sides gave the structures before and after it. Those could stop at 0.05 eV/Å, so either may be a shelf and no true minimum. It's the highest point of a path of several stages, not all of which DFT followed. The reactants are still whole on both sides of this saddle, so it only changes how they're bound. A further search went on from there towards the products, and its top lies 1.07 eV lower in rev-vdW-DF2, though that is no converged saddle.", "top_above_the_reactants_eV": {"covered": {"rev-vdW-DF2": 2.25, "r²SCAN+rVV10": 2.36, "optB88-vdW": 2.07, "RPBE": 2.47, "range": "0.40 eV, 17% of their mean size (0.29 eV without RPBE)"}}, "rates": {"about": "By transition-state theory, at kT/h over the highest in free energy of the top and the two sides, with no tunnelling, diffusion or count of equivalent paths. Where two fragments meet, a constant is per site, and is to be multiplied by both coverages. The adsorbate's atoms vibrate harmonically on a rigid slab, with imaginary modes and those under 50 cm⁻¹ raised to that, which understates the entropy of what is loosely bound. They leave out the layer's own vibrations and the entropy of its arrangements. The products apart have no energy here, so no rise to them is counted.", "°C": [200, 300, 400], "forward": {"rev-vdW-DF2_zero_point_change_to_the_top_eV": -0.11, "rev-vdW-DF2_prefactor_over_the_top_at_300_°C_per_s": "4.1e+13", "log10_rate_constant_per_s": {"rev-vdW-DF2": [-9.3, -5.2, -2.3], "r²SCAN+rVV10": [-10.4, -6.1, -3.1], "optB88-vdW": [-7.3, -3.5, -0.9], "RPBE": [-11.6, -7.1, -4.0], "range": [4.3, 3.6, 3.1], "range_without_RPBE": [3.1, 2.6, 2.2]}}}, "in_rev-vdW-DF2": {"apart": {"Ir(EtCp)(cod)*": "C to 1 Ir", "O*": "O to 3 Ir"}, "along_the_path": {"before": {"eV_against_the_top_on_the_structures_mesh": -1.98, "parting_Ir1–C28_Å": 2.12, "forming_C30–O38_Å": 3.39, "bonded": "O to 3 Ir"}, "top": {"eV_against_the_top_on_the_structures_mesh": 0.0, "parting_Ir1–C28_Å": 2.12, "forming_C30–O38_Å": 3.19, "bonded": "O to 3 Ir"}, "after": {"eV_against_the_top_on_the_structures_mesh": -2.08, "parting_Ir1–C28_Å": 2.18, "forming_C30–O38_Å": 2.84, "bonded": "Ir to 3 Ir; O to 3 Ir"}}, "at_the_top": {"bonds_to_the_slab_Å": {"O38–Ir(s)": [2.04, 2.05, 2.08]}, "own_bonds_Å": {"C2–C6": 1.53, "Ir1–C9": 2.28, "C6–C9": 1.49, "Ir1–C10": 2.19, "C9–C10": 1.43, "Ir1–C12": 2.21, "C10–C12": 1.45, "Ir1–C14": 2.18, "C12–C14": 1.42, "Ir1–C16": 2.13, "C9–C16": 1.44, "C14–C16": 1.46, "C18–C20": 1.35, "C20–C22": 1.5, "C22–C25": 1.54, "Ir1–C28": 2.12, "C25–C28": 1.52, "C28–H29": 1.15, "Ir1–C30": 2.16, "C28–C30": 1.43, "C30–C32": 1.51, "C18–C35": 1.5, "C32–C35": 1.55}, "bader_charge_e": -0.1, "bader_charges_e": {"Ir1": 0.49, "C2": 0.03, "C6": 0.07, "C9": -0.04, "C10": -0.08, "C12": -0.06, "C14": -0.07, "C16": -0.08, "C18": -0.04, "C20": -0.04, "C22": 0.05, "C25": 0.06, "C28": -0.19, "C30": -0.14, "C32": 0.06, "C35": 0.05, "O38": -0.8}, "work_function_eV": {"the_layer_alone": 6.11, "with_it": 4.3}, "wavenumbers_cm-1": "122i 19 28 34 46 57 64 66 78 86 112 129 142 172 204 217 249 256 293 318 324 336 355 364 391 392 414 422 463 470 487 540 554 615 623 658 674 718 754 765 786 803 807 829 840 851 869 876 887 898 916 962 965 971 973 978 1000 1019 1040 1048 1050 1054 1080 1122 1153 1175 1180 1189 1199 1212 1242 1249 1280 1289 1297 1301 1319 1325 1340 1351 1361 1371 1386 1399 1402 1412 1420 1431 1444 1447 1458 1461 1622 2334 2904 2911 2912 2931 2934 2939 2945 2954 2961 2980 2987 3003 3009 3018 3023 3032 3041 3137 3142 3153", "to_the_nearest_spectators_Å": ["H8–O(l) 2.63", "H27–O(l) 2.73", "O38–O(l) 2.85"], "structure_Å": "Ir1 0.00 0.00 3.67; C2 1.17 -3.66 4.07; H3 1.25 -3.67 5.17; H4 1.85 -2.89 3.67; H5 1.51 -4.63 3.70; C6 -0.26 -3.39 3.60; H7 -0.94 -4.20 3.96; H8 -0.31 -3.46 2.50; C9 -0.85 -2.08 4.02; C10 -1.75 -1.27 3.27; H11 -2.11 -1.49 2.27; C12 -2.17 -0.12 4.06; H13 -2.87 0.64 3.73; C14 -1.45 -0.17 5.28; H15 -1.50 0.55 6.10; C16 -0.58 -1.34 5.23; H17 0.11 -1.63 6.01; C18 1.87 0.95 6.22; H19 1.24 0.74 7.09; C20 2.47 -0.11 5.62; H21 2.33 -1.09 6.08; C22 3.36 -0.10 4.41; H23 4.42 -0.01 4.73; H24 3.29 -1.10 3.94; C25 3.08 0.96 3.34; H26 3.53 1.93 3.60; H27 3.61 0.64 2.43; C28 1.62 1.18 2.97; H29 1.41 1.00 1.85; C30 0.68 2.05 3.59; H31 -0.08 2.49 2.93; C32 0.90 2.87 4.84; H33 -0.06 2.96 5.37; H34 1.16 3.90 4.52; C35 1.99 2.38 5.82; H36 2.98 2.58 5.39; H37 1.92 3.01 6.72; O38 -1.20 3.05 1.22; Ir(s) -2.55 3.86 -0.08; Ir(s) -1.16 1.47 -0.08; Ir(s) 0.26 3.86 -0.01; O(l) -2.56 -3.98 1.24; O(l) 4.36 -1.70 1.24; O(l) 0.19 5.54 1.24"}}, "notes": ["Some of the clean face's values are from a cell of another width.", "The clean face's top is no saddle.", "The two faces' tops are bound in unlike ways, so their difference includes a change of path."], "run_times": ["a search for a fragment's layers with the learned potential PET-MAD (179 atoms): 2,130 s on 16 vCPUs (AMD EPYC).", "anneals by molecular dynamics, and relaxations with a learned potential, and not DFT (158 atoms): 141 s on one shared H100.", "relaxations with a learned potential, and not DFT (158 atoms): 1 s on one shared H100.", "rev-vdW-DF2 relaxation of a slab in our DFT code, 4 runs (158 atoms): 162 to 243 s each on 16 vCPUs (AMD EPYC).", "a run of our DFT code that needed more memory, 4 runs (158 to 196 atoms): 204 to 5,772 s each on 16 vCPUs (AMD EPYC, Intel Xeon).", "rev-vdW-DF2 single point on a slab in our DFT code, with a search for lower electronic states, 2 runs (158 atoms): 683 to 793 s each on 32 vCPUs (AMD EPYC).", "a search for a fragment's poses with the learned potential PET-MAD (187 atoms): 888 s on 16 vCPUs (AMD EPYC).", "a search for a step's saddles with the learned potential PET-MAD, 3 runs (188 to 196 atoms): 10,369 to 14,006 s each on 16 vCPUs (AMD EPYC).", "a search for a fragment's poses among spectators with the learned potential PET-MAD (195 atoms): 844 s on 16 vCPUs (AMD EPYC).", "rev-vdW-DF2 search for a saddle and its ends in our DFT code, with the learned potential PET-MAD choosing the steps (196 atoms): 3,438 s on 16 vCPUs (AMD EPYC).", "r²SCAN+rVV10 single point on a slab in our DFT code, with a search for lower electronic states, 2 runs (158 to 196 atoms): 733 to 1,234 s each on 16 vCPUs (AMD EPYC, Intel Xeon).", "optB88-vdW single point on a slab in our DFT code, with a search for lower electronic states, 2 runs (158 to 196 atoms): 217 to 328 s each on 16 vCPUs (AMD EPYC).", "RPBE single point on a slab in our DFT code, with a search for lower electronic states, 2 runs (158 to 196 atoms): 166 to 396 s each on 16 vCPUs (AMD EPYC, Intel Xeon).", "rev-vdW-DF2 single point on a slab in our DFT code, with a search for lower electronic states (158 atoms): 92 s on 16 vCPUs (AMD EPYC).", "rev-vdW-DF2 search for a saddle and its ends in our DFT code, with the learned potential PET-MAD choosing the steps (196 atoms): 38,271 s on 32 vCPUs (Intel Xeon).", "a run of our DFT code that needed more memory (196 atoms): 953 s on 32 vCPUs (AMD EPYC).", "rev-vdW-DF2 single point on a slab in our DFT code, with a search for lower electronic states (196 atoms): 677 s on 60 vCPUs (AMD EPYC).", "rev-vdW-DF2 force constants of an adsorbate by finite differences in our DFT code, 7 runs (196 atoms): 1,749 to 3,811 s each on 16 vCPUs (AMD EPYC, Intel Xeon)."]}